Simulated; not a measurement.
{"film": "amorphous In–Zn oxide (In:Zn = 1:3)", "defect": "an oxygen vacancy", "method": "Plane-wave PAW DFT in VASP 6.6.1, with the potentials In_d, Ga_d_GW, Zn, O and H, at 450 eV, in a periodic amorphous cell of about 72 metal atoms, made self-consistent at the one k-point (¼, ¼, ¼). Each run begins with a rough one in PBEsol, which in a charged cell gives a BRMIX warning, as it starts from neutral atoms. Every run is a single point at a structure that r²SCAN relaxed in our DFT code, in a cell that a learned potential had quenched. A defect's structure is a minimum from a search about one site. It needn't be the lowest there, nor its charge the stable one. The cell has one defect for about 100 O, and a uniform background cancels any charge. Its O are matched to the perfect film's by the least movement, which also names any vacant site, and a distance from the defect is from the nearest of that site and its H. r²SCAN and LAK are meta-GGAs, and HSE06 is a screened hybrid. A quadrupole coupling, as NMR sees it, is C_Q = eQV_zz/h, where V_zz is the largest principal value in size of the electric field gradient at the nucleus, with the atoms at rest and no spin. η is that tensor's asymmetry, from 0 to 1, and near 1 the sign of C_Q means little. Q is 2.85783 for ²H, −25.58 for ¹⁷O, 772 for ¹¹⁵In, 107 for ⁷¹Ga and 122 for ⁶⁷Zn, in mb (Pyykkö, Mol. Phys. 116, 1328, 2018), the last good to 8%. The cores are frozen, so their polarisation is left out. The atoms described are any H, any hydroxyl's O, the nearest metal to any H on metal and, where electrons are trapped, the nearby metal or pair of metals whose spheres gain most s electrons in r²SCAN. Beside an H, those must also match the metals that hold the electrons in our DFT code. If that leaves no O or no metal, the most changed one is added, which is that within 4 Å whose 1s level the defect moves most, up or down. In, Ga and Zn count as bonded to O within 2.65, 2.35 and 2.5 Å, and to H within 2.45, 2.2 and 2.25, and H to O within 1.3.", "film's_making": "The film is modelled by 7 cubic, periodic and stoichiometric cells of 153 atoms, with no surface and no hydrogen of their own. A learned potential cooled each from a melt, at 30 K/ps from 1,900 to 700 K, at no pressure. Most compositions were cooled more slowly, but those like this one then tend to crystallise. 3 more of this film's cells were dropped for beginning to crystallise. r²SCAN relaxed the cells to zero pressure, though a cube keeps a shear stress of about 1 GPa, and aged them: it put a vacancy (neutral, and +2) or a proton at each O, or a hydride beside each metal atom, relaxed, undid that and relaxed again, and kept any form that was over 0.04 eV lower with no O–O or metal–metal bond. A wider search can still find lower ones. A sputtered or ALD film isn't made so, and its structure may differ.", "known_errors": "Against PySCF's r²SCAN with all electrons in 11 small molecules, the gradients at In, Ga and Zn were on average 10 to 12% too small with the usual potentials, and 2 to 4% with semicore ones, which free the next s and p shells. With either they were about 4% too small at O, and 3% too large at H. In four cells of amorphous InGaZnO₄, semicore potentials raised In's by 10%, Ga's by 9% and Zn's by 4%. No value here is corrected for that. In five defects' cells with the usual potentials, a cutoff of 600 eV or four k-points moved an element's in r²SCAN by under 1% on average. No larger cell was tried, and no second code has repeated a film.", "lab_check": "Against seven measured couplings of Zn, Ga and O in crystalline oxides and hydroxides, r²SCAN's median miss was 20%, which misses our bar of 15%, LAK's 20% and HSE06's 18%. r²SCAN's were 20 to 26% too small at three Ga, 43% at the one Zn, and up to 17% too large at three O. With semicore potentials, which we tried afterwards, its median miss was 18%. We found none at In or H, or in a film.", "series": "Quadrupole couplings: oxygen vacancies in amorphous In–Zn oxide (In:Zn = 1:3)", "cell": {"name": "cell 2, site 113", "atoms_with_no_defect": "In18 Zn54 O81", "side_Å": 12.27, "film's_density_g/cm³": 6.03}, "charge": "0", "metals_about_the_vacant_site_in_the_perfect_film": "In2Zn2", "atoms_within_4_Å_of_the_defect_or_described_below,_by_their_numbers_in_this_cell,_xyz_in_Å": "the vacant site: 0.00 0.00 0.00; Zn 47: 0.53 -1.30 -0.52; In 11: -0.70 -0.27 1.73; In 12: 1.31 1.99 0.26; O 100: 0.23 -0.56 -2.35; O 151: -0.33 1.98 1.62; Zn 29: -1.61 -0.10 -2.03; O 105: -2.53 0.83 -0.52; O 118: 2.54 -1.13 -0.95; Zn 51: -1.62 2.51 0.09; O 73: 2.65 0.60 1.31; O 124: -2.26 -1.81 1.34; O 72: -0.11 3.01 -1.07; O 123: -0.02 -3.23 -0.32; Zn 27: 2.81 -1.44 1.10; O 85: 0.67 -0.06 3.38; O 122: 2.60 1.77 -1.44; O 96: -2.30 -1.88 -1.82; Zn 49: -3.51 -1.03 0.02; In 2: 2.11 0.35 -2.99; Zn 35: 3.69 0.48 -0.39; O 81: 1.73 -2.85 1.76; Zn 70: -1.25 -3.40 1.26; O 77: -2.38 0.22 3.05", "about_this_form": ["In r²SCAN this form's highest filled level lies over the conduction edge or within 0.3 eV of it, so in a larger cell the band may take its electrons.", "The film doesn't go back once this defect is undone, so its changes include a lasting rearrangement."], "nuclei": [{"nucleus": "¹⁷O of atom 124", "is": "the most changed O within 4 Å", "neighbours_(and_how_many_O_each_metal_has)": "Zn at 1.89 Å (4 O), Zn at 1.98 Å (5 O), In at 2.13 Å (6 O), In at 2.22 Å (4 O)", "from_the_defect_Å": 3.19, "in_the_perfect_film": "Zn at 1.90 Å (4 O), Zn at 2.04 Å (4 O), In at 2.14 Å (5 O), In at 2.19 Å (6 O)", "moved_from_there_Å": 0.14, "in_the_perfect_film_in_r²SCAN": {"C_Q_MHz": 2.54, "η": 0.65}, "C_Q_MHz": {"r²SCAN": 2.48, "LAK": 2.35, "HSE06": 2.46}, "η": {"r²SCAN": 0.82, "LAK": 0.9, "HSE06": 0.89}}, {"nucleus": "¹¹⁵In of atom 11", "is": "a metal with a share of the trapped electrons", "neighbours": "O at 2.16, 2.19, 2.22 and 2.28 Å; nearest metal Zn at 2.77 Å", "from_the_defect_Å": 1.89, "in_the_perfect_film": "O at 2.09, 2.11, 2.12, 2.14 and 2.23 Å; nearest metal Zn at 3.14 Å", "moved_from_there_Å": 0.29, "s_electrons_gained_in_r²SCAN": 0.12, "in_the_perfect_film_in_r²SCAN": {"C_Q_MHz": 262, "η": 0.24}, "C_Q_MHz": {"r²SCAN": 291, "LAK": 297, "HSE06": 311}, "η": {"r²SCAN": 0.57, "LAK": 0.65, "HSE06": 0.61}}], "other_atoms_within_4_Å": {"columns": "the atom (and its neighbours), its distance from the defect in Å, C_Q in MHz in the perfect film in r²SCAN, the same here in r²SCAN, LAK and HSE06, and η here in r²SCAN", "rows": ["Zn 47 (3 O, was 4 O) 1.50 18.4 -11.2 -11.0 -11.3 0.45", "In 12 (5 O, was 6 O) 2.40 -114 -142 -141 -151 0.73", "O 100 (InZn3, was InZn4) 2.43 0.67 1.94 1.82 2.01 0.72", "O 151 (In2Zn3) 2.58 -1.51 1.63 1.62 1.74 0.14", "Zn 29 (4 O, was 5 O) 2.59 -14.3 21.9 22.2 22.2 0.16", "O 105 (Zn4) 2.71 -3.55 -2.76 -2.69 -2.87 0.24", "O 118 (InZn4) 2.94 2.25 2.16 2.07 2.22 0.83", "Zn 51 (4 O) 2.99 13.7 -13.9 -14.3 -14.6 0.75", "O 73 (InZn4) 3.02 3.36 -3.44 -3.32 -3.62 0.96", "O 72 (In2Zn2) 3.20 2.55 -2.95 -2.77 -3.19 0.94", "O 123 (In2Zn2) 3.24 -1.58 1.19 1.06 1.31 0.69", "Zn 27 (4 O) 3.34 28.6 21.6 22.0 22.0 0.83", "O 85 (InZn3) 3.45 3.33 2.14 2.00 2.22 0.35", "O 122 (In3Zn) 3.45 -1.40 1.74 1.60 1.91 0.70", "O 96 (In2Zn2, was In2Zn) 3.48 4.49 -3.14 -3.02 3.26 0.96", "Zn 49 (5 O, was 4 O) 3.66 -18.5 -17.9 -18.3 -18.4 0.07", "In 2 (6 O) 3.67 135 111 110 116 0.73", "Zn 35 (4 O) 3.74 -26.3 -25.3 -25.5 -26.5 0.44", "O 81 (InZn2) 3.77 3.51 3.58 3.40 3.73 0.39", "Zn 70 (4 O) 3.84 18.1 19.5 19.9 20.0 0.54", "O 77 (In3Zn) 3.88 1.61 1.83 1.76 1.86 0.69"]}, "run_times": ["r²SCAN ground state, with core levels and field gradients, in VASP, 2 runs (152 to 153 atoms): 330 to 380 s each on 16 vCPUs (Intel Xeon).", "LAK ground state, with core levels and field gradients, in VASP (152 atoms): 617 s on 16 vCPUs (Intel Xeon).", "HSE06 ground state, with core levels and field gradients, in VASP (152 atoms): 2,180 s on 16 vCPUs (Intel Xeon)."]}